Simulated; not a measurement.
{"formula": "Zn2V2O7", "space_group": "C2/m", "property": "Bader charges", "method": {"name": "r²SCAN, with Bader's analysis of the density", "program": "our DFT code", "known_error": "In our tests on over 100 crystals, our DFT code's and VASP's mean charges of an element differed by 0.01 e in the median, and by about 0.3 e at most, in perchlorates, where our DFT code's match a calculation with all the electrons."}, "notes": ["Sites are numbered by element in the order of the structure's list, and are given only where an element's atoms differ by 0.05 e or more.", "A Bader charge is not an oxidation state: in a salt it's usually smaller, and in an alloy it also counts how the atoms share the space.", "Our own script averages the atoms' charges, and gives any maximum of the density on a bond between two like atoms of a non-metal or metalloid to those atoms.", "The remaining notes are on the crystal's structure and ground state.", "In our tests on thirteen oxides of pentavalent V, the gap in r²SCAN was from 13% narrower than the measured one to 30% wider, and more often wider."], "values": {"mean_charges_e": {"Zn": 1.45, "V": 2.31, "O": -1.07}, "charges_of_unlike_sites_e": {"O1": -1.03, "O2": -1.14, "O3": -1.05}, "mean_basin_volumes_Å3": {"Zn": 9.5, "V": 7.1, "O": 14.3}}, "structure": {"cell": {"a": 6.577, "b": 8.435, "c": 4.98, "beta": 105.4}, "sites": [["Zn", "4g", 0, 0.3146, 0], ["V", "4i", 0.2352, 0, 0.4004], ["O", "2c", 0, 0, 0.5], ["O", "4i", 0.4223, 0, 0.7234], ["O", "8j", 0.2223, 0.1672, 0.2091]], "relaxed_in": "r²SCAN", "starting_structure": "a calculated one from the Materials Project"}, "ground_state": {"method": "r²SCAN", "program": "our DFT code", "energy_above_hull_meV_per_atom": 23, "magnetic_order": "none"}, "notes_on_the_results": {"notes": ["The remaining notes are on the crystal's structure and ground state.", "The crystal lies 23 meV per atom above another structure of this formula, one from the Materials Project in space group C2/c."]}, "run_times": {"this_property": ["Our DFT code, r²SCAN single point with Bader charges (11 atoms, 288 k-points): 11 s on 4 vCPUs (AMD EPYC)."]}}